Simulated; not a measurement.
{"formula": "Ba2SrWO6", "space_group": "I4/m", "property": "surface energy and band edges", "of": {"face": "(0 0 1)", "terminations": ["SrWO4, with O at 1.93 Å beneath it as cut", "O, with 2 Ba at 0.24 Å beneath it as cut"]}, "method": {"name": "r²SCAN on a slab, with HSE06 for the band edges that are marked so", "program": "dft", "known_error": "In our tests on ten faces, ionisation energies were on average 0.4 eV off in HSE06 and 0.8 in r²SCAN, and up to 1.1 and 1.7 too low (MgO), and seven faces' affinities 0.3 and 0.4 eV off on average, and up to 0.9 and 1.2; the surface energy is untested."}, "notes": ["The band edges are the crystal's own, and leave out the face's states in the gap, which either side may hold.", "The cut breaks 11.0 Ba–O (2.76 Å), 2.8 Sr–O (2.42 Å) and 2.8 W–O (1.93 Å) bonds per nm², besides 11.0 Ba–O (3.39 Å) contacts, for the two new faces together.", "The slab's two sides differ, so its energy and stress are their means, and any pair of numbers is in the order of the terminations.", "The slab is bare and stoichiometric. A learned potential (PET-OMat) chose its cut and starting positions, from which r²SCAN relaxed it, with its middle held. A reconstruction may have been missed.", "The values leave out spin–orbit coupling.", "The remaining notes are on the crystal's structure and ground state.", "In a wide-gap oxide of Ti, V, Nb, Ta, Mo or W, the gap in r²SCAN is typically 0 to 15% below the measured edge of absorption, by our tests."], "values": {"mean_surface_energy_J_per_m2": 0.87, "ionisation_energy_eV": [5.51, 4.34], "electron_affinity_eV": [2.12, 0.95], "ionisation_energy_hse06_eV": [6.22, 5.01], "electron_affinity_hse06_eV": [1.82, 0.61], "filled_surface_states_above_valence_top_eV": 0.48, "mean_tensile_surface_stress_averaged_over_directions_N_per_m": 0.8, "outer_atoms_move_out_from_slab_middle_A": [{"Sr": 0.19, "O": {"least": -0.43, "greatest": 0.67}, "W": -0.3}, {"O": -0.05}]}, "structure": {"cell": {"a": 6.028, "c": 8.701}, "sites": [["Ba", "4d", 0, 0.5, 0.25], ["Sr", "2a", 0, 0, 0], ["W", "2b", 0, 0, 0.5], ["O", "4e", 0, 0, 0.2779], ["O", "8h", 0.227, 0.3337, 0]], "relaxed_in": "r²SCAN", "starting_structure": "a calculated one from the Open Quantum Materials Database", "slab": {"atoms": 50, "thickness_A": 21.8, "surface_cell": {"a": 6.03, "b": 6.03, "gamma": 90.0}}}, "ground_state": {"method": "r²SCAN", "program": "dft", "energy_above_hull_meV_per_atom": 0, "magnetic_order": "none"}, "run_times": {"this_property": ["The learned potential PET-OMat, first guess at the structure, which DFT may not use (10 atoms): 10 s on 4 vCPUs (AMD EPYC).", "The learned potential PET-OMat, screening and relaxations of candidate slabs, 4 runs (at most 128 atoms): from 97 s (1 face) to 18 min (13 faces) on 16 vCPUs, summing to 26 min.", "r²SCAN relaxation in a fixed cell, 6 runs (cell with vacuum): from 31 s (30 atoms, 9 k-points, 7 steps) to 1.9 min (100 atoms, 6 k-points, 8 steps) on 16 vCPUs, summing to 6.4 min.", "r²SCAN single point, 8 runs (cell with vacuum): from 13 s (30 atoms, 16 k-points) to 93 s (50 atoms, 16 k-points) on 16 vCPUs, summing to 6.0 min.", "r²SCAN single point, 5 runs: from 15 s (10 atoms, 96 k-points) to 50 s (40 atoms, 4 k-points, cell with vacuum) on 4 vCPUs (Intel Xeon), summing to 2.2 min.", "r²SCAN single point with band energies, 3 runs (cell with vacuum): from 36 s (60 atoms, 12 k-points, bands at 16 k-points) to 3.0 min (100 atoms, 8 k-points, bands at 17 k-points) on 16 vCPUs, summing to 5.2 min.", "r²SCAN single point with band energies, 2 runs (10 atoms, bands at 1 k-point): 6 s (3×3×3 k-mesh) and 7 s (4×4×4 k-mesh) on 4 vCPUs (Intel Xeon).", "HSE06 single point with band energies (10 atoms, 3×3×3 k-mesh, bands at 5 k-points): 15 s on 16 vCPUs (Intel Xeon).", "HSE06 single point, 3 runs (4 k-points, cell with vacuum): from 17 s (30 atoms) to 85 s (60 atoms) on 16 vCPUs, summing to 2.3 min.", "Together these used 12 vCPU-hours.", "These runs were for 3 cuts of its faces together."]}}